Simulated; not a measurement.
{"formula": "Ru2Sn3", "space_group": "P-4c2", "property": "vacancy", "of": {"defect": "Sn vacancy", "charge": 0}, "method": {"name": "r²SCAN supercell, relaxed in a fixed cell", "program": "dft", "known_error": "In 25 pure metals the vacancy's energy was 0.3 eV from the measured one on average and up to 1.1 eV off; no alloy or metallic compound was checked, and of magnetic compounds only two oxides, whose O vacancies were 0.3 and 0.9 eV too high."}, "notes": ["An element's sites are numbered in the order in which the structure lists them.", "The values leave out spin–orbit coupling."], "caution": "The crystal's structure or ground state is in some doubt; see the notes after the results.", "structure": {"cell": {"a": 6.196, "c": 9.973}, "sites": [["Ru", "2a", 0, 0, 0.25], ["Ru", "2d", 0.5, 0.5, 0], ["Ru", "4i", 0, 0.5, 0.1238], ["Sn", "4e", 0.3205, 0.3205, 0.25], ["Sn", "8j", 0.1582, 0.2782, 0.9159]], "relaxed_in": "r²SCAN", "starting_structure": "a measured one from the Crystallography Open Database"}, "values": {"formation_energy_with_its_atom_put_in_its_element_eV": null, "element_as": null, "change_of_net_moment_muB": null}, "ground_state": {"method": "r²SCAN", "program": "dft", "energy_above_hull_meV_per_atom": 0, "magnetic_order": "none"}, "notes_on_the_results": {"notes": ["Its energy isn't settled. The electrons or holes that it frees crowd the bands of so small a supercell, which can make its energy far too high. In a supercell of 80 atoms that repeats every 12.4 Å, the calculation gave 3.43 eV for the vacancy on Sn2, against grey Sn (space group Fd-3m). The cell's net moment changed by 0.53 μB. A lone vacancy's energy in this crystal may be very different, so nothing here counts as a value. A learned potential (PET-OMat) gave DFT its first guess.", "The remaining notes are on the crystal's structure and ground state.", "The ground state's bands, in r²SCAN, touch or overlap only slightly, and that functional can close a real gap.", "Spin–orbit coupling takes the ground state's density of states at the Fermi level from 0.04 to 0.00 per eV per atom."]}, "run_times": {"this_property": ["The learned potential PET-OMat, relaxations of a supercell with a vacancy (79 atoms, 2 defect positions): 94 s on 16 vCPUs (AMD EPYC).", "r²SCAN relaxation in a fixed cell, 7 runs (16 k-points): from 1.9 min (79 atoms, 4 steps) to 8.1 min (79 atoms, spin-polarised, 6 steps) on 16 vCPUs (AMD EPYC), summing to 31 min.", "r²SCAN single point, 13 runs: from 33 s (20 atoms, 500 k-points) to 8.7 min (80 atoms, 5×5×5 k-mesh) on 16 vCPUs (AMD EPYC), summing to 59 min.", "r²SCAN single point (20 atoms, 64 k-points): 26 s on 4 vCPUs (AMD EPYC).", "r²SCAN single point (79 atoms, 5×5×5 k-mesh, spin-polarised): 27 min on 32 vCPUs (Intel Xeon).", "Together these used 39 vCPU-hours.", "Its runs, timed or not, include those on the perfect crystal, but not any shared ones behind its element's energy."]}}